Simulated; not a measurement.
{"formula": "TiSn4O10", "space_group": "P-1", "property": "large polarons", "method": {"name": "r²SCAN, by Fröhlich's model and Feynman's solution of it, from the band masses, the Born charges and the vibrations at Γ", "program": "dft", "known_error": "In our tests on six simple semiconductors and halides, the electrons' coupling lay within 20% of the value that follows from measurements in five (listed by Devreese, arXiv:cond-mat/0004497) and was half of it in CuCl (whose measured phonon we took from memory), and holes, edges of d or f bands and compounds of Pb, Bi or Po weren't tested."}, "notes": ["Spin–orbit coupling is left out. Where an edge is made of the levels of Sn, other than s levels, it can change that carrier's mass severalfold, and the other values change with the mass.", "Masses are in electron masses, at the polar phonons' energy from each band edge, and α is the Fröhlich coupling. The model leaves out short-range forces, which can trap a carrier whatever its α.", "Here k is in the reciprocal vectors of the cell that is given.", "The remaining notes are on the crystal's structure and ground state.", "The gap in r²SCAN is typically 20 to 30% too narrow, by our tests."], "caution": "Some of these results are doubtful; see the notes after them.", "values": {"electron_frohlich_coupling": null, "electron_polaron_binding_meV": null, "electron_polaron_mass_m_e": null, "hole_frohlich_coupling": 2.88, "hole_polaron_binding_meV": 225, "hole_polaron_mass_m_e": 3.4, "mean_longitudinal_polar_phonon_meV": 75}, "structure": {"cell": {"a": 4.732, "b": 5.679, "c": 13.373, "alpha": 78.88, "beta": 89.95, "gamma": 89.94}, "sites": [["Ti", "2i", 0, 0.3982, 0.8014], ["Sn", "1a", 0, 0, 0], ["Sn", "1e", 0.5, 0.5, 0], ["Sn", "2i", 0, 0.7963, 0.6016], ["Sn", "2i", 0.4977, 0.3003, 0.6025], ["Sn", "2i", 0.4998, 0.1015, 0.1995], ["O", "2i", 0.1895, 0.3236, 0.9343], ["O", "2i", 0.1914, 0.5253, 0.3325], ["O", "2i", 0.1911, 0.7026, 0.7435], ["O", "2i", 0.1907, 0.9063, 0.142], ["O", "2i", 0.1909, 0.1184, 0.5399], ["O", "2i", 0.2937, 0.2161, 0.7413], ["O", "2i", 0.2939, 0.4177, 0.1385], ["O", "2i", 0.3067, 0.6175, 0.5387], ["O", "2i", 0.3121, 0.0229, 0.3395], ["O", "2i", 0.3115, 0.8219, 0.9409]], "relaxed_in": "r²SCAN", "starting_structure": "a calculated one from the Materials Project"}, "ground_state": {"method": "r²SCAN", "program": "dft", "energy_above_hull_meV_per_atom": 21, "magnetic_order": "none"}, "notes_on_the_results": {"notes": ["ε∞ is 4.54 and ε₀ is 17.7, and 1/ε∞ − 1/ε₀, as a mean over directions, is 0.164. The longitudinal polar modes that screen most lie between 43 and 94 meV.", "Electrons, at the zone-boundary point k = (0.5, 0.5, 0): the conductivity mass is 2.6, and α uses ⟨√m⟩² = 2.0. Summed over the polar modes, α is 3.23, and with a mean phonon of 75 meV the length √(ħ/2mω) is 5.0 Å. The polaron is bound by 253 meV, and its mass is 5.4. So heavy a carrier, with so short a length, may really be a small polaron, which this model doesn't describe. None of these numbers for the electrons counts as a value, since in r²SCAN another valley at Γ, or a flat stretch of the band, lies within 0.05 eV of their edge, and the model leaves that out.", "Holes, at Γ: the conductivity mass is 1.8, and α uses ⟨√m⟩² = 1.7. Summed over the polar modes, α is 2.88, and with a mean phonon of 75 meV the length √(ħ/2mω) is 5.5 Å. The polaron is bound by 225 meV, and its mass is 3.4. So heavy a carrier, with so short a length, may really be a small polaron, which this model doesn't describe.", "Each band within 0.12 eV of an edge is calculated out to 0.4 Å⁻¹ from it, and interpolated smoothly between the calculated directions. The conductivity mass is from the carriers' mean squared speed in those bands, by Boltzmann's weights. Their kT is set to two fifths of the phonons' energy, so that a parabolic band's current would be carried at that energy.", "For the coupling and the range of masses, a band is taken as a parabola in each direction, which understates α and the polaron's mass where it flattens further out. Where it doesn't reach the phonons' energy, the parabola is fitted where it comes nearest to that, and is rough. In the coupling, a split-off band counts by its Boltzmann factor at 300 K, or is left out if it's over 0.04 eV away and flat in some direction. A polaron's mass is the conductivity mass times the factor that Feynman's whole solution gives for the ellipsoid that best fits its band."]}, "run_times": {"this_property": ["r²SCAN DFPT Γ-point phonons, permittivity and Born charges with their ground state (30 atoms, 50 k-points, further k-points of its own for the field's response): 8 s on one H100 GPU.", "r²SCAN single point with band energies, 2 runs (30 atoms, 32 k-points, bands at 189 k-points): 46 to 57 s each on 16 vCPUs (AMD EPYC).", "r²SCAN single point with band energies (30 atoms, 32 k-points, bands at 8 k-points): 3 s on one H100 GPU.", "r²SCAN single point with band energies (30 atoms, 32 k-points, bands at 8 k-points): 29 s on 4 vCPUs (Intel Xeon 6975P-C).", "Together these used 29 vCPU-minutes and 11 s of an H100."]}}